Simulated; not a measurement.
{"formula": "CuAlTe2", "space_group": "I-42d", "property": "point defect", "of": {"defect": "Al on Te's site"}, "method": {"name": "r²SCAN+rVV10 supercell at one k-point, searched from several starting structures in PBEsol, corrected for its size, and set against HSE06's band edges", "program": "VASP 6.6.1, with our DFT code for the band edges and the permittivity, and pydefect 0.10.1 for the correction", "known_error": "This sort of defect wasn't checked systematically, but donors' levels deeper than 0.1 eV were 0.4 eV from measured ones on average, and anion vacancies' 0.6 eV; formation energies were 0.5 eV off for Schottky and Frenkel pairs, nearly all in halides, and a like calculation of neutral oxygen vacancies was 0.8 eV off."}, "notes": ["Charges from +3 to −3 were calculated, in a supercell of 48 atoms whose images lie 11.2 Å apart. There, at one mean-value k-point, away from Γ, VASP relaxed 22 defect structures with PBEsol, and then, with r²SCAN+rVV10, the best at each charge that the defect held. A relaxation stops, often at its first step in the second functional, once it is predicted to gain under 4 meV more in the first or 8 meV in the second, and that gain is counted. One that runs out of steps may have up to 50 meV left. The size correction (after Kumagai and Oba) uses a static permittivity of 9.9 to 10.3 by axis.", "The remaining notes are on the crystal's structure and ground state.", "r²SCAN+rVV10 puts Cu's and Ag's filled d levels too high, so such a compound's gap is typically 0.6 to 1.1 eV too narrow, and can close.", "With spin–orbit coupling a gap in r²SCAN+rVV10 is usually too narrow, so it needn't be nearer the real one than the gap without."], "caution": "Some of these results are doubtful; see the notes after them.", "values": {"host_band_gap_eV": 2.26, "stable_charges": [0, -1, -2], "further_charges_may_be_stable": true, "transition_levels": [{"charges": "0/-1", "above_valence_band_eV": 1.22, "below_conduction_band_eV": 1.04}, {"charges": "-1/-2", "above_valence_band_eV": 1.69, "below_conduction_band_eV": 0.57}], "formation_energy_with_fermi_level_at_valence_band_top_eV": {"0": 3.51, "-1": 4.73, "-2": 6.42, "-3": 8.79}, "formation_energy_with_fermi_level_in_mid_gap_eV": 3.51, "growth_for_these_energies": {"favours_the_defect": "most", "chemical_potentials_from_elements_at_0_K_eV": {"Al": -0.65, "Te": -0.45}, "in_equilibrium_with": ["solid CuAl₅Te₈ (structure by analogy)", "solid Cu₃Al from the Materials Project"]}, "opposite_growth": {"chemical_potentials_from_elements_at_0_K_eV": {"Al": -1.45, "Te": 0.0}, "in_equilibrium_with": ["elemental Te", "solid CuTe from the Materials Project"], "adds_to_formation_energy_eV": 1.26}, "unpaired_electrons": {"0": 1, "-1": 0, "-2": 1}, "capture_of_a_carrier": {"charge_before": -1, "captures": "hole", "zero_phonon_line_eV": 1.22, "relaxation_energy_eV": 0.18, "mean_phonon_energy_meV": 22, "huang_rhys_factor": 8.3, "classical_barrier_to_nonradiative_capture_eV": 1.46, "emission_peak_if_radiative_eV": 1.03, "emission_width_at_300_K_eV": 0.24}}, "structure": {"cell": {"a": 6.014, "c": 11.955}, "sites": [["Cu", "4a", 0, 0, 0], ["Al", "4b", 0, 0, 0.5], ["Te", "8d", 0.2408, 0.25, 0.125]], "relaxed_in": "r²SCAN+rVV10", "starting_structure": "a calculated one from the Materials Project"}, "ground_state": {"method": "r²SCAN+rVV10", "program": "our DFT code", "energy_above_hull_meV_per_atom": 0, "magnetic_order": "none"}, "notes_on_the_results": {"notes": ["Aligned by the mean electrostatic potential, HSE06's valence-band top lies 0.48 eV below r²SCAN+rVV10's, and its conduction-band bottom 0.07 eV above r²SCAN+rVV10's, whose gap is 1.71 eV with the supercell's settings. These values leave out spin–orbit coupling, which narrows the ground state's gap by 0.16 eV. Unless it is said below, a deep level stays put while those edges move, so its depth changes by that edge's shift.", "It isn't clear whether one of its orbitals shifts with a band edge from r²SCAN to HSE06, which leaves its donor level (between 1.65 and 2.26 eV below the conduction-band bottom) unsettled.", "At a charge of −2, with one unpaired electron and 55% of the atoms' spin on two Cu and one Al, it has 2 Cu at 2.38 to 2.44 Å and 2 Al at 2.50 Å, where Te had 2 Cu at 2.57 Å and 2 Al at 2.63 Å, and lies 0.3 Å off the site. At a charge of −1, it has 2 Cu at 2.38 to 2.61 Å and 2 Al at 2.54 Å, where Te had 2 Cu at 2.57 Å and 2 Al at 2.63 Å, and lies 0.3 Å off the site. At a charge of 0, with one unpaired electron and 40% of the atoms' spin on one Cu and one Al, it has 2 Cu at 2.47 to 2.66 Å and 2 Al at 2.57 Å, where Te had 2 Cu at 2.57 Å and 2 Al at 2.63 Å. At a charge of +1, it has 2 Cu at 2.62 Å and 2 Al at 2.63 Å, where Te had 2 Cu at 2.57 Å and 2 Al at 2.63 Å.", "At a charge of −1 the defect can capture a hole from the valence-band top, which frees 1.22 eV. The atoms then move, by 3.5 amu^½ Å in mass-weighted distance, and give 0.18 eV to phonons, so the emission peaks at 1.03 eV. Of that relaxation, 0.03 eV is the correction for the cell's size, mostly for the ions' polarisation beyond it. The motion and its forces are only those within the cell. By the forces that set off that motion, the phonons' mean energy is 22 meV, and so the Huang–Rhys factor is 8.3. That makes the band 0.15 eV wide at half its height in the cold, and 0.24 eV at 300 K. The two states' parabolas cross 1.5 eV up, which is the classical barrier to capture without light. Any error in HSE06's gap passes into these energies. Stiff modes rule the phonons' mean energy, so the Huang–Rhys factor is a lower bound. In our tests in GaN, this method's emission peaks were 0.15 to 0.9 eV too low.", "These further numbers aren't settled. At a charge of −2 the search for a trapped hole found one that is bound by 2.04 eV, but only 22% of it lies on its leading atom. The distortion that traps the hole costs 0.18 eV, so that its light would peak at 0.04 eV.", "The energy at a charge of +1 turns on whether one of its orbitals shifts with a band edge from r²SCAN to HSE06, so neither that nor its levels are settled. Whether a charge more positive than 0 is stable isn't known, since that turns on an energy that this method can't give.", "These numbers aren't settled, and are only for information. With the Fermi level at the valence-band top, the formation energy came out at 5.04 eV at a charge of +3, 4.29 eV at +2 and 2.90 eV at +1. Counted from the valence-band top, the runs put the level (+1/0) at 0.61 eV.", "The size correction reaches 1.9 eV, so the energy at a charge of −3 is less sure. Only the nearest neighbours are listed, so longer bonds may be left out."]}, "run_times": {"this_property": ["Our DFT code, r²SCAN single point, 2 runs (8 atoms): 8 s (75 k-points) and 12 s (200 k-points) on 4 vCPUs (AMD EPYC).", "Our DFT code, r²SCAN single point with band energies, 3 runs (8 atoms): from 6 s (5×5×5 k-mesh, bands at 4 k-points) to 10 s (75 k-points, bands at 49 k-points) on 4 vCPUs (AMD EPYC), summing to 23 s.", "Our DFT code, HSE06 single point with band energies (8 atoms, 75 k-points, bands at 4 k-points): 73 s on 16 vCPUs (AMD EPYC).", "Our DFT code, r²SCAN DFPT Γ-point phonons, permittivity and Born charges with their ground state (8 atoms, 75 k-points, 7×7×7 k-mesh for the density and further k-points of its own for the field's response): 46 s on 16 vCPUs (AMD EPYC).", "pydefect, finite-size charge corrections, 29 runs: 2 to 4 s each on 4 vCPUs, summing to 73 s.", "Its runs, timed or not, include those on the perfect crystal, and any on an element, but not those behind its hull of competing phases."]}}